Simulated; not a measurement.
{"material": "amorphous Zr₇₅Al₁₅Ta₁₀ oxide", "family": "amorphous high-κ oxides", "design": {"base": "Zr", "second": "Al", "second_percent": 15, "third": "Ta", "third_percent": 10, "fourth": null, "fourth_percent": 0, "nitrogen": 0}, "nominal_atomic_percent": {"Al": 5.04, "O": 66.39, "Ta": 3.36, "Zr": 25.21}, "method": "One cell of this glass, which learned potentials quenched from the melt and DFT then relaxed. One cell's values scatter about the glass's. Springs kept the hot anions from pairing. So fast a quench leaves more disorder than a real glass has, and the composition may really crystallise or unmix. VASP then calculated the cells in r²SCAN+rVV10 at one k-point, without spin. A cell counts as relaxed if no force is over 0.15 eV/Å. A learned potential proposes how the ions follow a strain or a field, and directions in which it slides are pinned. That can leave one cell's modulus a fifth too high. The moduli are Voigt's averages, an upper bound. Neighbours are counted within 1.32 times the cation's usual distance to its three nearest anions, and their means are over the cations. The mean bond length averages each kind of bond's median. The formation energy is from the elements' crystals and molecules, whose runs had their own cutoff and k-meshes, with no correction. The electrons' responses are plain r²SCAN's. The spectrum is of independent electrons on a finer mesh, with the empty bands raised by HSE06's shift. Tauc's line is fitted where α is 30,000 to 200,000 per cm, and no gap is given where it ends well below the cells' lowest transitions. The index is at 633 nm, from ε∞ in a finite field, with that spectrum's dispersion.", "check_against_measurements": {"summary": "Against measurements on dense films and bulk glasses of oxides and oxynitrides, this method's mean error, and its root-mean-square error in a change, were: density 1% low and 5% (45 cases); Young's modulus 18% low and 21% (29 cases); index 1% high and 3% (34 cases); dielectric constant κ 3% low and 37% (76 cases); Tauc gap 13% low and 23% (31 cases, and 1 with no value). Over amorphous materials of all sorts, they were 1% high and 2% for 50 bond lengths, and 1% high and 13% for 53 coordination numbers. No formation energy or thermal conductivity was compared.", "properties": {"density": {"bar": "met", "least_change_taken_as_resolved": "12%"}, "Young's modulus": {"bar": "missed, with an error in a change of 21% (23% among films), against a bar of 11% and 64% for predicting no change", "least_change_taken_as_resolved": "26%"}, "refractive index": {"bar": "missed, with an error in a change of 4.1% among films, against a bar of 3.5% and 19% for predicting no change", "least_change_taken_as_resolved": "7%"}, "dielectric constant κ": {"bar": "missed, with an error in a change of 37% (45% among films), against a bar of 15% and 90% for predicting no change", "least_change_taken_as_resolved": "57%"}, "Tauc gap": {"bar": "missed, with an error in a change of 23%, against a bar of 9% and 39% for predicting no change", "least_change_taken_as_resolved": "26%"}, "mean bond length": {"bar": "missed, with an error in a change of 2.7% among films, against a bar of 2% and 22% for predicting no change", "least_change_taken_as_resolved": "4%"}, "mean coordination number": {"bar": "missed, with an error in a change of 13% (15% among films), against a bar of 10% and 69% for predicting no change", "least_change_taken_as_resolved": "17%"}}}, "known_limit": "In the comparison with measurements, five of nine films with much La or Zr had a calculated κ of 1.6 to 1.8 times the measured one, though two of LaLuO₃ had a third too little. So a rise in κ that comes from adding either may not be real.", "atoms_in_the_cell": {"Al": 5, "O": 65, "Ta": 3, "Zr": 25}, "density_g_per_cm3": 5.342, "youngs_modulus_gpa": 141.285, "mean_coordination": 6.03, "mean_bond_length_angstrom": 2.079, "formation_energy_ev_per_atom": -3.513, "static_dielectric_constant": 20.447, "refractive_index": 2.1, "tauc_gap_ev": 4.975, "bulk_modulus_gpa": 127.218, "shear_modulus_gpa": 53.724, "electronic_dielectric_constant": 4.264, "hse06_gap_between_levels_at_gamma_ev": 4.84, "failures": [], "structure_from_the_learned_potential": {"cubic_cell_side_angstrom": 10.759, "positions_angstrom": {"Al": [[7.254, 9.693, 2.562], [1.917, 10.546, 10.705], [3.708, 9.196, 6.243], [9.697, 5.843, 5.607], [7.477, 10.164, 10.339]], "O": [[6.161, 4.692, 6.905], [4.333, 6.789, 7.27], [4.021, 5.738, 1.825], [9.276, 0.996, 1.132], [6.551, 6.242, 1.495], [0.289, 7.896, 7.764], [0.446, 4.025, 2.838], [0.251, 8.435, 2.53], [5.583, 9.016, 1.916], [8.645, 5.868, 4.209], [1.666, 10.101, 8.918], [4.661, 0.854, 1.054], [6.4, 8.829, 9.809], [8.97, 8.424, 5.597], [8.74, 4.014, 1.492], [7.088, 8.243, 3.763], [0.249, 10.02, 0.176], [5.859, 5.553, 4.119], [7.383, 10.644, 6.515], [1.727, 2.329, 7.93], [6.553, 6.138, 9.472], [4.202, 9.289, 8.005], [9.695, 1.84, 5.967], [9.041, 2.774, 8.871], [4.162, 6.763, 10.118], [8.95, 9.805, 3.272], [4.707, 1.475, 8.302], [0.039, 3.246, 0.012], [1.188, 4.795, 8.396], [10.376, 10.466, 7.259], [6.933, 1.078, 10.489], [1.973, 4.706, 0.679], [3.169, 2.507, 2.909], [3.987, 3.712, 10.208], [3.027, 0.138, 6.089], [10.702, 4.424, 5.595], [4.0, 0.043, 3.508], [2.025, 0.021, 1.848], [7.222, 2.552, 7.386], [3.731, 3.94, 6.895], [3.845, 7.075, 4.458], [6.607, 3.598, 10.016], [8.009, 9.16, 0.969], [3.109, 9.204, 0.146], [2.639, 1.379, 10.166], [6.699, 0.535, 2.924], [9.088, 5.665, 7.278], [8.725, 10.587, 9.166], [3.244, 8.191, 2.386], [5.884, 3.51, 1.865], [9.055, 5.371, 9.982], [6.695, 7.907, 7.316], [9.223, 7.891, 9.511], [1.523, 2.367, 5.191], [5.246, 2.513, 4.848], [9.185, 6.631, 1.653], [0.757, 6.709, 10.558], [1.084, 9.85, 4.346], [2.209, 8.314, 5.921], [1.506, 6.296, 2.472], [8.163, 3.139, 3.991], [0.24, 1.33, 3.268], [2.679, 4.886, 4.825], [0.095, 7.089, 4.871], [5.227, 9.125, 5.376]], "Ta": [[5.195, 7.793, 8.663], [7.058, 8.966, 5.844], [3.933, 9.995, 1.769]], "Zr": [[5.391, 2.739, 6.735], [7.926, 7.16, 0.057], [2.462, 4.382, 2.841], [5.137, 2.005, 10.208], [2.164, 0.885, 4.022], [8.682, 2.5, 0.121], [5.215, 7.2, 3.01], [2.796, 0.661, 8.015], [9.32, 7.756, 3.417], [7.687, 4.441, 8.334], [0.183, 9.014, 6.057], [10.505, 6.233, 8.794], [10.41, 9.465, 9.091], [10.594, 5.06, 1.16], [10.508, 10.473, 2.155], [7.44, 4.625, 3.006], [1.829, 3.335, 9.873], [2.549, 6.976, 0.724], [8.738, 1.178, 7.482], [5.31, 1.855, 2.976], [1.862, 7.773, 3.9], [1.716, 3.852, 6.482], [4.515, 5.558, 5.748], [5.335, 5.108, 0.188], [10.121, 2.805, 4.333]]}}, "structure_relaxed_by_dft": {"cubic_cell_side_angstrom": 10.752, "positions_angstrom": {"Al": [[7.233, 9.668, 2.575], [1.906, 10.54, 10.687], [3.72, 8.863, 6.351], [9.684, 5.81, 5.592], [7.469, 10.218, 10.37]], "O": [[6.123, 4.816, 6.963], [4.304, 7.102, 7.106], [4.008, 5.718, 1.796], [9.253, 0.971, 1.175], [6.554, 6.21, 1.487], [0.293, 7.907, 7.787], [0.455, 3.984, 2.827], [0.237, 8.389, 2.514], [5.575, 8.99, 1.92], [8.61, 5.835, 4.213], [1.614, 10.147, 8.908], [4.676, 0.825, 1.068], [6.301, 8.979, 9.807], [8.956, 8.418, 5.589], [8.732, 3.989, 1.484], [7.054, 8.222, 3.777], [0.234, 10.022, 0.186], [5.829, 5.527, 4.1], [7.39, 10.702, 6.485], [1.88, 2.32, 7.897], [6.55, 6.22, 9.482], [4.157, 9.35, 8.097], [9.799, 1.886, 6.016], [8.986, 2.778, 8.871], [4.149, 6.755, 10.063], [8.93, 9.767, 3.264], [4.76, 1.506, 8.276], [0.044, 3.196, 10.746], [1.164, 4.768, 8.389], [10.326, 10.447, 7.249], [6.917, 1.134, 10.507], [1.961, 4.684, 0.655], [3.174, 2.473, 2.899], [3.97, 3.72, 10.175], [2.938, 10.718, 6.073], [10.72, 4.421, 5.568], [4.011, 0.026, 3.505], [2.022, 0.001, 1.846], [7.306, 2.7, 7.195], [3.749, 4.057, 6.894], [3.89, 7.158, 4.456], [6.558, 3.635, 9.959], [7.973, 9.138, 0.962], [3.089, 9.189, 0.13], [2.705, 1.353, 10.165], [6.689, 0.512, 2.956], [9.098, 5.668, 7.266], [8.712, 10.643, 9.196], [3.223, 8.157, 2.358], [5.873, 3.482, 1.861], [9.055, 5.371, 9.981], [6.732, 7.978, 7.369], [9.185, 7.899, 9.492], [1.618, 2.381, 5.173], [5.203, 2.506, 4.881], [9.183, 6.586, 1.665], [0.727, 6.704, 10.55], [1.073, 9.778, 4.323], [2.134, 8.183, 5.926], [1.492, 6.255, 2.439], [8.164, 3.107, 3.982], [0.254, 1.28, 3.324], [2.692, 4.954, 4.785], [0.059, 7.057, 4.848], [5.223, 9.175, 5.467]], "Ta": [[5.241, 7.849, 8.711], [7.046, 9.007, 5.843], [3.913, 9.967, 1.764]], "Zr": [[5.398, 2.807, 6.759], [7.969, 7.132, 0.094], [2.472, 4.338, 2.829], [5.088, 2.001, 10.223], [2.176, 0.817, 4.083], [8.684, 2.472, 0.131], [5.204, 7.171, 2.952], [2.89, 0.55, 7.96], [9.3, 7.728, 3.429], [7.688, 4.471, 8.323], [0.176, 8.994, 6.054], [10.504, 6.235, 8.777], [10.375, 9.483, 9.09], [10.6, 5.018, 1.148], [10.517, 10.437, 2.174], [7.426, 4.591, 2.996], [1.846, 3.296, 9.836], [2.521, 6.959, 0.703], [8.735, 1.21, 7.456], [5.293, 1.832, 3.004], [1.851, 7.706, 3.9], [1.741, 3.853, 6.475], [4.534, 5.631, 5.742], [5.324, 5.111, 0.155], [10.13, 2.792, 4.328]]}}, "run_times": ["melt and quench on the learned potential PET-MAD-S 1.6 (with VASP's single points, to correct its pressure), 6 runs (96 to 104 atoms): 3,567 to 4,162 s each on 4 vCPUs (Intel Xeon).", "r²SCAN+rVV10 relaxation in VASP, 6 runs (96 to 104 atoms): 355 to 1,704 s each on 16 vCPUs (AMD EPYC, Intel Xeon).", "r²SCAN response to a field in VASP, 4 runs (96 to 98 atoms): 1,062 to 2,547 s each on 16 vCPUs (AMD EPYC, Intel Xeon).", "r²SCAN+rVV10 force constants in VASP, 4 runs (96 to 98 atoms): 428 to 668 s each on 16 vCPUs (AMD EPYC).", "r²SCAN+rVV10 elastic constants in VASP, 6 runs (96 to 104 atoms): 744 to 1,324 s each on 16 vCPUs (AMD EPYC, Intel Xeon).", "HSE06 levels in VASP, 4 runs (96 to 98 atoms): 163 to 339 s each on 16 vCPUs (AMD EPYC, Intel Xeon).", "r²SCAN optical spectrum in VASP, 4 runs (96 to 98 atoms): 504 to 1,095 s each on 16 vCPUs (AMD EPYC, Intel Xeon)."]}